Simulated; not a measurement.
{"formula": "CsNO2", "space_group": "P3_121", "property": "point defect", "of": {"defect": "interstitial H"}, "method": {"name": "HSE06 supercell at one k-point, with the atoms held where r²SCAN left them after a search in PBEsol, and corrected for its size", "program": "VASP 6.6.1, with our DFT code for the band gap and the permittivities, and pydefect 0.10.1 for the correction", "known_error": "Hydrogen's levels were 0.09 eV from measured ones on average in eight semiconductors, though in wide gaps it came out deep where a shallow state is also seen."}, "notes": ["Charges from +1 to −1 were calculated, in a supercell of 48 atoms whose images lie 9.9 Å apart. There, at one mean-value k-point, away from Γ, VASP relaxed eleven defect structures with PBEsol, and then, with r²SCAN, the best at each charge that the defect held. A relaxation stops, often at its first step in the second functional, once it is predicted to gain under 4 meV more in the first or 8 meV in the second, and that gain is counted. One that runs out of steps may have up to 50 meV left. The size correction (after Kumagai and Oba) uses a static permittivity of 6.1 to 6.8 by axis.", "Only its likeliest places were calculated, so a lower one may have been missed. Only the nearest neighbours are listed, so longer bonds may be left out.", "The remaining notes are on the crystal's structure and ground state.", "The gap in r²SCAN is typically 20 to 30% too narrow, by our tests."], "caution": "Some of these results are doubtful; see the notes after them.", "structure": {"cell": {"a": 5.934, "c": 7.889}, "sites": [["Cs", "3a", 0.303, 0, "1/3"], ["N", "3b", 0.3166, 0, "5/6"], ["O", "6c", 0.1087, 0.4847, 0.0524]], "relaxed_in": "r²SCAN", "starting_structure": "a calculated one from the Materials Project"}, "values": {"host_band_gap_eV": 4.29, "stable_charges": [1, 0, -1], "transition_levels": [{"charges": "+1/0", "above_valence_band_eV": 2.24, "below_conduction_band_eV": 2.05}, {"charges": "0/-1", "above_valence_band_eV": 3.73, "below_conduction_band_eV": 0.57}]}, "ground_state": {"method": "r²SCAN", "program": "our DFT code", "energy_above_hull_meV_per_atom": 0, "magnetic_order": "none"}, "notes_on_the_results": {"notes": ["VASP then ran HSE06 on three of the defect's structures and on the perfect cell, with the atoms held. Those are the states that were stable in r²SCAN or might become so, and the hybrid hasn't tested any other charge. The valence-band top is the perfect cell's highest level, moved by r²SCAN's step from its k-point to the true top, and the gap of 4.3 eV is HSE06's by our DFT code.", "As the Fermi level rises through the gap, the defect's charge goes from +1 to 0, then −1. (+1/0) lies 2.24 eV above the valence-band top and 2.05 eV below the conduction-band bottom. (0/−1) lies 3.73 eV above the valence-band top and 0.57 eV below the conduction-band bottom.", "Counting from the valence-band top, the study from r²SCAN's energies, in the same gap, has (+1/0) at 2.10 eV; (0/−1) at 3.68 eV.", "At a charge of +1, it has 2 O at 1.18 to 1.24 Å, and 2 O atoms have moved 0.8 to 0.9 Å towards it. At a charge of 0, with one unpaired electron and 94% of the atoms' spin on one N and one O, it has 1 O at 0.99 Å, and 2 O atoms have moved 0.7 Å towards it. At a charge of −1, it has 1 N at 1.04 Å.", "At a charge of −1, HSE06 leaves a force of 0.9 eV/Å, net of any in the perfect cell, on an atom, so that state might gain up to some tenths of an eV by relaxing.", "In the study in r²SCAN, the last electron at a charge of −1 is bound hardly more deeply, if at all, than one that traps itself in the perfect crystal, which gains 1.29 eV with its self-interaction avoided. So it may belong or pass to the host, and that charge may not be stable. HSE06 often makes so wide a gap too narrow, by a few tenths of an eV or, in the widest, by over 2 eV, so levels may lie further from one edge or both than is given, and one just inside the true gap may be missed."]}, "run_times": {"this_property": ["Our DFT code, r²SCAN single point (12 atoms, 36 k-points): 9 s on 4 vCPUs (Intel Xeon).", "Our DFT code, HSE06 single point with band energies (12 atoms, 36 k-points, bands at 3 k-points): 27 s on 16 vCPUs (AMD EPYC).", "Our DFT code, r²SCAN single point with band energies (12 atoms, 100 k-points, bands at 4 k-points): 20 s on 4 vCPUs (Intel Xeon).", "Our DFT code, r²SCAN DFPT Γ-point phonons, permittivity and Born charges with their ground state (12 atoms, 100 k-points, further k-points of its own for the field's response): 17 s on 16 vCPUs (AMD EPYC).", "pydefect, finite-size charge corrections, 14 runs: 2 to 3 s each on 4 vCPUs, summing to 37 s.", "Its runs, timed or not, include those on the perfect crystal, and the semilocal search for the defect's structures."]}}